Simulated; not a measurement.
{"material": "amorphous SiO₂/largely crystalline HfO₂ with an oxide layer of 75% Lu and 25% Pm", "family": "dipole layers between amorphous silica and largely crystalline hafnia", "design": {"dopant": "Pm", "codopant": "Lu", "share": 75}, "added_cations_1e14_per_cm2": {"Lu": 5.44, "Pm": 1.81}, "method": "Learned potentials made this structure. NEP89 quenched the two films, and PET-MAD relaxed them, and then, with every mass set to 25 u, melted the middle of the stack at 5000 K, held it at 3200 K for 4.5 ps, cooled it to 1400 K in 9 ps and then to 100 K, and relaxed it. r²SCAN in our DFT code at 500 eV (PAW, Γ point, dipole correction) then relaxed it for up to 12 steps, towards 0.12 eV/Å. Atoms tagged 0 stayed where the potentials put them, and those tagged 2 moved as one body. The undoped stacks' and crystalline oxides' values were calculated beforehand in our DFT code, with the same PAW files. A threshold shift is the vacuum step of a blank, which is the same stack with a layer of HfO₂, less this stack's. The learned potential is poor for open 4f shells, so it melted La in place of Pm, and only the DFT relaxation tells the two apart. There Pm is trivalent, with its 4f electrons held in the core, so their levels are left out of the gap.", "check_against_measurements": "This method missed its check: for six elements, differences between mean shifts were 0.32 V off, where 0.25 was allowed and predicting no change gives 0.44. That supports a large change's direction, and not its size. The other quantities are unchecked. No measured shift was compared for Lu. No measured shift was compared for Pm.", "limits": "There is no silicon channel, gate metal or fixed charge, and the layer was put at the interface by hand. The potentials have no explicit long-range electrostatics. PET-MAD's energies favour large dipoles more than r²SCAN's do, so it probably exaggerates differences between layers. The slab's free faces can set its gap. The melt's height is fixed by an assumed volume for each oxide, which the added thickness mostly repeats.", "note": "This is one small glass. Its step scatters from glass to glass by 0.6 to 1.2 V, depending on the layer, so only the mean of many is a prediction. A state's shares are as our DFT code divides it among the atoms, and another division would give other shares.", "caution": "Some of these results are doubtful; see the notes after them.", "zero_of_the_shifts": "The blank only adds HfO₂ to HfO₂, which should shift nothing, yet its vacuum step lies 0.26 ± 0.05 V from that of the stack with no layer, for an unknown cause. So the zero of these shifts is unsure by about that much, and those from the blank were mostly more negative than the measured ones.", "threshold_shift_of_all_cells_V": {"mean": -0.288, "standard_error": 0.068, "cells": 128, "mean_from_the_stack_with_no_layer": -0.024}, "r2SCAN": {"vacuum_step_hafnia_less_silica_eV": -2.366, "slab_gap_eV": 3.762, "highest_filled_state_shares": {"O": 0.91, "Si": 0.01, "Hf": 0.02, "Lu": 0.06, "Pm": 0.0}, "lowest_empty_state_shares": {"O": 0.44, "Si": 0.0, "Hf": 0.56, "Lu": 0.0, "Pm": 0.0}, "threshold_shift_V": 0.943, "largest_force_left_eV_per_angstrom": 0.176, "dopants": {"Lu": {"effective_coordination_number": 4.79, "oxygen_bond_angstrom": 2.178, "share_of_its_oxygens_on_Si": 0.38, "share_of_its_oxygens_on_Hf": 0.72}, "Pm": {"effective_coordination_number": 4.82, "oxygen_bond_angstrom": 2.349, "share_of_its_oxygens_on_Si": 0.38, "share_of_its_oxygens_on_Hf": 0.69}}, "Si_O_Si_bridges": 41, "oxygens_on_one_Si": 14, "O_O_bonds": 0}, "structure_from_the_learned_potentials": {"cell_angstrom": [10.5, 10.5, 29.0], "elements": "O O Si O O O O O O Si Si O Si Si Si O O O Si O O O Si O O O Si Si O O Si O O O Si O Si O O Si O O O O O Si O Si O Si Si O O Si Si Si O O O O O Si O O O O Si Si O O O O Hf Hf O Hf O O Hf O Hf O O Hf Hf O Hf O Hf O O O O O O Hf O O O O O Hf O Hf O O Hf Hf O O Hf O O O O O O O O O Hf O O O O Hf O O Hf Hf Hf O O Hf O Hf Hf O O O O O Hf O O O Lu O Lu Lu Lu O O O Pm O O Pm O O O Lu Lu O", "tags": "10000100011111010100010000011110100100011101110110011100100100010010101011121212111122212122221111112211112121212221212212112212111122222222112211111111111111111111", "positions_angstrom": [[5.424, 4.436, 10.179], [2.27, 1.735, 8.4], [4.449, 5.534, 6.202], [8.019, 7.15, 5.21], [8.524, 3.012, 6.434], [8.509, 5.054, 10.628], [5.318, 6.712, 5.461], [0.569, 9.319, 8.65], [6.514, 10.289, 7.7], [2.799, 0.728, 9.605], [3.392, 6.41, 11.823], [5.778, 8.722, 9.715], [0.5, 0.071, 11.816], [0.689, 7.441, 12.196], [6.81, 8.898, 8.517], [7.953, 1.406, 13.182], [5.598, 1.404, 5.837], [8.327, 9.033, 9.128], [6.651, 0.181, 6.102], [6.735, 7.722, 7.407], [9.37, 0.597, 7.853], [6.425, 1.902, 15.213], [8.494, 4.187, 7.547], [1.124, 5.967, 8.325], [9.398, 8.479, 6.9], [2.342, 7.92, 7.178], [1.857, 1.486, 6.812], [9.528, 3.948, 10.168], [4.211, 1.088, 10.354], [1.806, 6.425, 17.71], [8.37, 1.328, 11.572], [7.057, 4.287, 8.247], [0.582, 4.384, 10.51], [2.818, 5.676, 6.108], [5.484, 4.293, 8.592], [5.222, 9.829, 17.46], [4.62, 2.615, 6.334], [8.17, 0.663, 5.665], [8.886, 5.684, 7.13], [5.587, 8.365, 11.28], [0.782, 9.039, 12.246], [6.657, 7.364, 11.852], [1.88, 10.378, 6.58], [4.069, 7.835, 11.46], [9.414, 0.126, 11.279], [1.283, 5.766, 9.922], [4.791, 5.529, 7.797], [1.899, 0.854, 16.564], [5.639, 9.857, 12.05], [1.972, 9.331, 7.813], [1.638, 6.504, 6.858], [9.255, 2.662, 11.189], [2.645, 3.32, 12.702], [7.452, 2.675, 14.181], [9.27, 1.555, 6.53], [6.573, 7.714, 5.788], [2.811, 5.751, 10.439], [0.367, 1.914, 6.253], [4.869, 4.063, 5.602], [6.907, 1.273, 10.831], [4.868, 2.918, 7.936], [9.285, 6.987, 6.248], [3.149, 9.836, 8.805], [5.074, 1.633, 12.826], [9.59, 3.572, 8.575], [6.321, 9.27, 5.315], [5.404, 0.906, 11.425], [9.541, 9.507, 8.156], [1.607, 0.556, 10.698], [3.066, 2.214, 6.015], [0.564, 1.051, 13.065], [0.346, 6.641, 5.857], [10.414, 6.858, 17.976], [8.433, 1.59, 19.46], [6.175, 8.721, 19.823], [3.159, 0.798, 22.253], [8.933, 2.008, 17.567], [8.409, 9.889, 21.774], [5.122, 3.048, 19.878], [6.658, 7.484, 23.788], [8.504, 4.816, 19.59], [4.689, 4.316, 18.272], [6.696, 3.809, 13.271], [4.953, 10.276, 19.338], [10.159, 6.045, 22.264], [3.155, 4.671, 23.738], [8.412, 3.38, 23.361], [0.67, 1.74, 15.924], [4.91, 8.632, 23.359], [1.505, 0.907, 18.233], [1.41, 7.161, 21.972], [4.908, 1.916, 21.968], [4.909, 7.163, 21.97], [3.157, 9.922, 23.721], [2.987, 3.341, 19.981], [4.423, 3.599, 13.354], [7.655, 9.503, 15.468], [5.061, 7.075, 17.32], [9.824, 3.237, 19.89], [9.844, 6.33, 19.989], [10.157, 7.483, 23.787], [3.159, 6.044, 22.265], [6.886, 6.026, 20.122], [1.215, 2.423, 19.694], [2.077, 6.743, 12.752], [1.246, 3.626, 18.025], [6.658, 6.048, 22.262], [6.683, 7.85, 16.305], [10.163, 2.231, 23.781], [5.105, 8.701, 15.082], [8.409, 8.635, 23.359], [0.106, 8.695, 18.842], [8.414, 4.64, 21.782], [1.413, 1.915, 21.962], [1.404, 9.887, 21.774], [7.117, 3.334, 19.414], [6.661, 9.927, 23.731], [8.141, 7.706, 17.802], [4.914, 9.888, 21.775], [10.164, 4.673, 23.739], [2.802, 4.916, 18.59], [3.159, 2.228, 23.788], [4.806, 1.71, 18.546], [9.3, 5.047, 17.671], [4.904, 4.637, 21.782], [4.908, 3.38, 23.363], [10.389, 0.783, 20.18], [6.659, 4.674, 23.733], [9.475, 6.288, 14.89], [1.622, 9.778, 19.611], [10.091, 3.371, 16.619], [3.263, 6.072, 20.116], [8.408, 7.164, 21.97], [10.161, 0.796, 22.255], [6.659, 2.234, 23.784], [1.409, 8.631, 23.359], [6.659, 0.798, 22.256], [3.161, 7.481, 23.79], [10.158, 9.925, 23.73], [8.41, 1.915, 21.968], [10.193, 7.619, 16.102], [3.062, 0.663, 20.228], [1.412, 3.38, 23.36], [1.409, 4.636, 21.779], [4.495, 5.475, 12.545], [3.346, 1.336, 16.134], [6.696, 5.298, 11.602], [0.518, 7.0, 10.644], [3.661, 8.652, 16.676], [8.238, 8.446, 19.809], [6.095, 10.364, 14.31], [7.545, 6.47, 15.196], [8.754, 3.226, 14.943], [0.221, 4.754, 15.232], [9.483, 10.046, 16.738], [6.521, 1.02, 20.221], [9.983, 6.851, 13.095], [0.615, 3.246, 13.205], [3.299, 8.841, 19.051], [8.355, 10.261, 18.714], [1.732, 9.755, 16.368], [5.096, 6.986, 19.416], [4.904, 2.608, 16.597], [4.176, 3.923, 15.198]]}, "structure_after_r2SCAN": {"cell_angstrom": [10.5, 10.5, 29.0], "elements": "O O Si O O O O O O Si Si O Si Si Si O O O Si O O O Si O O O Si Si O O Si O O O Si O Si O O Si O O O O O Si O Si O Si Si O O Si Si Si O O O O O Si O O O O Si Si O O O O Hf Hf O Hf O O Hf O Hf O O Hf Hf O Hf O Hf O O O O O O Hf O O O O O Hf O Hf O O Hf Hf O O Hf O O O O O O O O O Hf O O O O Hf O O Hf Hf Hf O O Hf O Hf Hf O O O O O Hf O O O Lu O Lu Lu Lu O O O Pm O O Pm O O O Lu Lu O", "tags": "10000100011111010100010000011110100100011101110110011100100100010010101011121212111122212122221111112211112121212221212212112212111122222222112211111111111111111111", "positions_angstrom": [[5.421, 4.418, 10.192], [2.27, 1.735, 8.4], [4.449, 5.534, 6.202], [8.019, 7.15, 5.21], [8.524, 3.012, 6.434], [8.555, 5.26, 10.442], [5.318, 6.712, 5.461], [0.569, 9.319, 8.65], [6.514, 10.289, 7.7], [2.838, 0.743, 9.582], [3.393, 6.731, 11.777], [5.734, 8.752, 9.673], [0.483, 0.191, 11.762], [0.612, 7.565, 12.121], [6.81, 8.898, 8.517], [8.041, 1.703, 13.048], [5.598, 1.404, 5.837], [8.324, 9.03, 9.13], [6.651, 0.181, 6.102], [6.735, 7.722, 7.407], [9.37, 0.597, 7.853], [6.677, 2.309, 15.058], [8.494, 4.187, 7.547], [1.124, 5.967, 8.325], [9.398, 8.479, 6.9], [2.342, 7.92, 7.178], [1.857, 1.486, 6.812], [9.597, 4.13, 10.11], [4.274, 1.162, 10.24], [2.195, 6.864, 17.158], [8.449, 1.559, 11.448], [7.057, 4.287, 8.247], [0.634, 4.571, 10.519], [2.818, 5.676, 6.108], [5.484, 4.293, 8.592], [5.665, 10.105, 16.967], [4.62, 2.615, 6.334], [8.17, 0.663, 5.665], [8.886, 5.684, 7.13], [5.606, 8.587, 11.276], [0.601, 9.159, 12.265], [6.686, 7.593, 11.829], [1.88, 10.378, 6.58], [4.054, 8.187, 11.524], [9.444, 0.333, 11.121], [1.332, 5.944, 9.91], [4.791, 5.529, 7.797], [2.148, 1.099, 16.02], [5.801, 10.109, 11.922], [1.972, 9.331, 7.813], [1.638, 6.504, 6.858], [9.362, 2.899, 11.188], [2.757, 3.437, 12.169], [7.608, 3.066, 13.941], [9.27, 1.555, 6.53], [6.573, 7.714, 5.788], [2.869, 6.065, 10.375], [0.367, 1.914, 6.253], [4.869, 4.063, 5.602], [7.006, 1.528, 10.671], [4.868, 2.918, 7.936], [9.285, 6.987, 6.248], [3.149, 9.836, 8.805], [5.194, 1.875, 12.646], [9.59, 3.572, 8.575], [6.321, 9.27, 5.315], [5.515, 1.117, 11.257], [9.541, 9.507, 8.156], [1.677, 0.57, 10.705], [3.066, 2.214, 6.015], [0.528, 1.189, 12.991], [0.346, 6.641, 5.857], [10.808, 7.172, 17.464], [8.807, 1.905, 18.825], [6.51, 9.096, 19.384], [3.472, 1.163, 21.714], [9.385, 2.167, 16.927], [8.722, 10.255, 21.235], [5.499, 3.433, 19.343], [6.971, 7.85, 23.248], [8.823, 5.147, 19.032], [5.088, 4.626, 17.708], [6.732, 4.086, 13.029], [5.312, 10.618, 18.803], [10.472, 6.411, 21.725], [3.468, 5.036, 23.198], [8.725, 3.746, 22.821], [1.261, 2.269, 15.332], [5.223, 8.998, 22.819], [1.831, 1.338, 17.675], [1.723, 7.527, 21.432], [5.221, 2.281, 21.428], [5.222, 7.529, 21.43], [3.47, 10.287, 23.182], [3.392, 3.797, 19.455], [4.433, 3.829, 12.942], [7.817, 9.723, 14.994], [5.154, 7.407, 16.91], [10.176, 3.585, 19.241], [10.163, 6.652, 19.464], [10.47, 7.849, 23.248], [3.472, 6.41, 21.725], [7.193, 6.346, 19.592], [1.665, 2.809, 19.208], [2.045, 6.962, 12.676], [1.668, 4.069, 17.563], [6.971, 6.413, 21.722], [6.814, 8.114, 15.848], [10.476, 2.596, 23.241], [5.232, 8.95, 14.658], [8.722, 9.0, 22.82], [0.391, 9.017, 18.322], [8.727, 5.005, 21.242], [1.726, 2.28, 21.423], [1.718, 10.252, 21.234], [7.489, 3.655, 18.767], [6.974, 10.292, 23.191], [8.325, 8.077, 17.3], [5.228, 10.253, 21.236], [10.477, 5.039, 23.199], [3.234, 5.351, 17.999], [3.472, 2.593, 23.248], [5.04, 2.04, 18.11], [9.622, 5.406, 17.097], [5.218, 5.003, 21.242], [5.222, 3.746, 22.823], [10.738, 1.149, 19.638], [6.973, 5.039, 23.193], [9.475, 6.188, 14.68], [1.852, 10.203, 19.064], [10.578, 3.66, 16.264], [3.582, 6.468, 19.58], [8.721, 7.53, 21.43], [10.474, 1.161, 21.715], [6.972, 2.599, 23.244], [1.722, 8.996, 22.819], [6.972, 1.164, 21.716], [3.475, 7.847, 23.251], [10.472, 10.29, 23.19], [8.724, 2.28, 21.428], [10.32, 7.736, 15.63], [3.234, 1.142, 19.709], [1.725, 3.745, 22.821], [1.722, 5.001, 21.24], [4.523, 5.791, 12.432], [3.731, 1.132, 15.701], [6.752, 5.557, 11.428], [0.521, 7.187, 10.55], [3.836, 9.07, 16.23], [8.57, 8.754, 19.294], [6.178, 10.742, 14.146], [7.562, 6.587, 14.904], [8.913, 3.828, 14.535], [0.601, 4.894, 14.801], [9.641, 10.081, 16.224], [6.867, 1.403, 19.678], [9.914, 6.823, 12.901], [0.8, 3.368, 12.958], [3.592, 9.34, 18.531], [8.691, 10.56, 18.222], [1.69, 10.05, 15.896], [5.427, 7.384, 18.967], [4.997, 2.877, 16.163], [3.982, 3.99, 14.794]]}, "notes_on_the_results": {"known_limit": "Where our DFT code holds a lanthanide's 4f shell in the core, it uses pslibrary's PAW files with an added f projector. That projector was set by agreement with VASP, so a repeat in VASP isn't wholly independent. "}, "run_times": ["melt and quench of 2 cells with the learned potential PET-MAD, 64 runs (164 atoms): 2,552 to 5,030 s each on 4 vCPUs (AMD EPYC, Intel Xeon).", "r²SCAN relaxation in our DFT code, 128 runs (164 atoms): 147 to 1,136 s each on 16 vCPUs (AMD EPYC, Intel Xeon).", "HSE06 single point in our DFT code, 4 runs (164 atoms): 464 to 1,301 s each on 16 vCPUs (AMD EPYC, Intel Xeon)."]}